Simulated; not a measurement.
{"formula": "Co3Pt", "space_group": "P6_3/mmc", "property": "magnetic ground state among collinear orders", "method": {"name": "r²SCAN", "program": "dft", "known_error": "On metals of V to Ni other than oxides and halides in our tests, it told rightly whether a magnet has a net moment or is an antiferromagnet in 82 of 96, made strong magnets' net moments 14% too large on average, and gave moments to 13 of 22 that have no magnetic order. Its competing phases and elements may have used one too. Put on one zero, their energies agreed within 0.13 meV per atom in nine of ten, but about one magnetic run in fifty ended in another state."}, "notes": ["The moments are spins alone, and a site's is that within a sphere whose radius is about 0.4 of its atom's shortest bond.", "The values with spin–orbit coupling rest on a further run, with no atom moved and the spins started along c. All the others leave it out.", "Moments that are too large can reverse the polarisation's sign, as they do in iron.", "In our tests r²SCAN made most magnetic metals' net moments too large, a few by over half. A weak moment can be several times too large, and even a large one may not be real."], "caution": "Some of these results are doubtful; see the notes after them.", "structure": {"cell": {"a": 5.194, "c": 4.108}, "sites": [["Co", "6h", 0.8433, 0.6866, 0.25], ["Pt", "2c", "1/3", "2/3", 0.25]], "relaxed_in": "r²SCAN", "starting_structure": "a calculated one from the Materials Project"}, "values": {"magnetic_order": "ferromagnetic", "kind_of_order_is_decided_in_this_method": true, "net_moment_μB_per_formula_unit": 6.03, "magnetisation_T": 1.47, "site_moments_μB": {"Co": 2.05, "Pt": 0.35}, "spin_polarisation_at_fermi_level_percent": -43, "with_spin_orbit": {"sizes_of_spin_moments_μB": {"Co": 2.04, "Pt": 0.36}, "net_spin_moment_μB_per_formula_unit": 6.05}, "without_it_on_the_same_k_points": {"sizes_of_spin_moments_μB": {"Co": 2.05, "Pt": 0.36}, "net_spin_moment_μB_per_formula_unit": 6.05}, "list_of_orders": [{"order": "parallel spins", "energy_meV_per_magnetic_atom": 0}, {"order": "spins opposed in none of the Co–Co pairs at 2.44 Å, none at 2.49 Å and 2/3 at 2.75 Å", "energy_meV_per_magnetic_atom": 105}, {"order": "spins opposed in none of the Co–Co pairs at 2.44 Å, half at 2.49 Å and none at 2.75 Å", "energy_meV_per_magnetic_atom": 215}, {"order": "spins opposed in 2/3 of the Co–Co pairs at 2.44 Å, 1/3 at 2.49 Å and none at 2.75 Å", "energy_meV_per_magnetic_atom": 268}]}, "measured": ["Measured: saturation magnetisation 1.382 T (hexagonal)."], "ground_state": {"method": "r²SCAN", "program": "dft", "energy_above_hull_meV_per_atom": 0}, "notes_on_the_results": {"notes": ["By their coarse meshes of k-points, the list's energies can be several meV off.", "The polarisation is averaged over about 0.1 eV, and is negative since it favours the minority spin.", "This is the lowest state found from 12 collinear starts. The list's distances and energies, per Co, are from rougher runs with fewer k-points, on the structure relaxed from parallel spins. With the two compared states relaxed and with the full k-points, the best other state lies 98 meV per Co higher. The list leaves out further states, from +334 up."]}}